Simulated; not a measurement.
{"formula": "LaBS3", "space_group": "P2_1/m", "property": "Bader charges", "method": {"name": "r²SCAN, with Bader's analysis of the density", "program": "our DFT code", "known_error": "In our tests on over 100 crystals, our DFT code's and VASP's mean charges of an element differed by 0.01 e in the median, and by about 0.3 e at most, in perchlorates, where our DFT code's match a calculation with all the electrons."}, "notes": ["A Bader charge is not an oxidation state: in a salt it's usually smaller, and in an alloy it also counts how the atoms share the space.", "Our own script averages the atoms' charges, and gives any maximum of the density on a bond between two like atoms of a non-metal or metalloid to those atoms.", "The remaining notes are on the crystal's structure and ground state.", "The gap in r²SCAN is typically 20 to 30% too narrow, by our tests."], "caution": "The crystal's structure or ground state is in some doubt; see the notes after the results.", "values": {"mean_charges_e": {"La": 1.99, "B": 1.77, "S": -1.25}, "mean_basin_volumes_Å3": {"La": 21.3, "B": 4.3, "S": 28.1}}, "structure": {"cell": {"a": 5.377, "b": 6.184, "c": 7.007, "beta": 109.31}, "sites": [["La", "2e", 0.1521, 0.25, 0.2939], ["B", "2e", 0.2138, 0.25, 0.7609], ["S", "2e", 0.9316, 0.25, 0.8481], ["S", "4f", 0.3188, 0.505, 0.6889]], "relaxed_in": "r²SCAN", "starting_structure": "a calculated one from the Alexandria database"}, "ground_state": {"method": "r²SCAN", "program": "our DFT code", "energy_above_hull_meV_per_atom": 66, "magnetic_order": "none"}, "notes_on_the_results": {"notes": ["The remaining notes are on the crystal's structure and ground state.", "The crystal lies 66 meV per atom above another structure of this formula, one built by analogy with a form of PrBS₃, in space group Pna2_1."]}, "run_times": {"this_property": ["Our DFT code, r²SCAN single point with Bader charges (10 atoms, 180 k-points): 28 s on 4 vCPUs (AMD EPYC)."]}}